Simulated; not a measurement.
{"formula": "MgAg5Zn4", "space_group": "P4/mmm", "property": "electric field gradients and quadrupole couplings", "method": {"name": "r²SCAN", "program": "dft", "known_error": "In our tests on 74 crystals, 83 quadrupole couplings of various elements lay typically 10% from the measured ones, and within 25% four times in five, though small ones can be far off."}, "caution": "Some of these results are doubtful; see the notes after them.", "values": {"sites": null}, "structure": {"cell": {"a": 3.143, "c": 16.189}, "sites": [["Mg", "1a", 0, 0, 0], ["Ag", "1d", 0.5, 0.5, 0.5], ["Ag", "2h", 0.5, 0.5, 0.1121], ["Ag", "2h", 0.5, 0.5, 0.3054], ["Zn", "2g", 0, 0, 0.2082], ["Zn", "2g", 0, 0, 0.4024]], "relaxed_in": "r²SCAN", "starting_structure": "a calculated one from the Materials Project"}, "ground_state": {"method": "r²SCAN", "program": "dft", "energy_above_hull_meV_per_atom": 16, "magnetic_order": "none"}, "notes_on_the_results": {"notes": ["The gradients are for atoms at rest. Vzz is the tensor's principal value of largest size, in 10²¹ V/m², and η its asymmetry. C_Q is the size of eQVzz/h, for ⁶⁷Zn, which has spin 5/2 and Q = +122 mb (Stone, IAEA, INDC(NDS)-0833, 2021). A site's number counts its element's sites in the structure's order. None is given as a value, since a gradient at Zn didn't settle.", "At Zn1, Vzz = +0.089 along c and η = 0, so ⁶⁷Zn has C_Q = 0.261 MHz and its highest NQR line at 0.078 MHz. A coarser mesh of k-points changes it by 42%.", "The gradient at Zn2 didn't settle, since its Vzz of about −0.04 changes by 0.09 on a coarser mesh of k-points.", "Vzz at other sites: Mg +0.10, Ag1 +0.01, Ag2 +0.83, Ag3 −0.03. Vzz at Ag1 and Ag3 is unsure, since it changes much with the k-points.", "At another element's site that isn't called unsure, a coarser mesh of k-points may change the gradient by up to a quarter, or by 0.04 × 10²¹ V/m² where it is small."]}, "run_times": {"this_property": ["r²SCAN single point with electric field gradients (10 atoms, 2,646 k-points): 25 s on 16 vCPUs (AMD EPYC).", "r²SCAN single point with electric field gradients (10 atoms, 1,176 k-points): 36 s on 4 vCPUs (AMD EPYC).", "Together these used 9.1 vCPU-minutes."]}}